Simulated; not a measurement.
{"formula": "SrMoO4", "space_group": "I4_1/a", "property": "sound speeds, the Debye temperature, and rough estimates of the thermal conductivity", "method": {"name": "Christoffel's equation for sound, starting from the crystal as relaxed in vdW-DF2", "program": "VASP 6.6.1", "run_in": "vdW-DF2", "by_quantity": ["Debye temperature, longitudinal speed of sound, transverse speed of sound: vdW-DF2, from the elastic constants"], "in_general": "The elastic constants, from strained cells in the ground state's own method, give the speeds and the Debye temperature. Cahill's model gives the conductivity of a glass, and Slack's formula a rough one for the crystal, with no scattering calculated and the anharmonicity guessed from Poisson's ratio. In our test on 51 measured crystals, with r²SCAN's elastic constants, Slack's was typically off by a factor of 2.6, either way. The ground state's own program gives the stresses. Our own scripts fit the elastic constants to them, and apply the published formulas."}, "structure": {"origin_choice": 2, "cell": {"a": 5.526, "c": 12.306}, "sites": [["Sr", "4a", 0, 0.25, 0.125], ["Mo", "4b", 0, 0.25, 0.625], ["O", "16f", 0.1342, 0.0117, 0.7057]], "relaxed_in": "vdW-DF2", "starting_structure": "a measured one from the Crystallography Open Database"}, "values": {"longitudinal_sound_speed_of_a_polycrystal_in_km/s": 5.03, "shear_sound_speed_of_a_polycrystal_in_km/s": 2.75, "Debye_mean_of_the_sound_speeds_in_km/s": 3.05, "highest_sound_speed_in_any_direction_in_km/s": 5.42, "lowest_sound_speed_in_any_direction_in_km/s": 2.33, "acoustic_impedance_of_a_polycrystal_in_MRayl": 22.0, "Debye_temperature_from_the_elastic_constants_in_K": 364, "least_lattice_thermal_conductivity_at_300_K_by_Cahill's_model_in_W/(m_K)": 0.85, "lattice_thermal_conductivity_at_300_K_by_Slack's_formula_in_W/(m_K)": 3.4}, "notes_on_the_results": {"notes": ["Sound, from the elastic constants by VASP's vdW-DF2: in a polycrystal 5.03 km/s lengthwise and 2.75 in shear, from a bulk modulus of 66.5 GPa, a shear modulus of 33.1 GPa and a density of 4.38 g/cm³. Its acoustic impedance is 22.0 MRayl.", "The three waves' speeds in km/s are 5.08, 3.00 and 2.77 along a; 4.78, 2.77 and 2.77 along c. Over all directions they range from 2.33 to 5.42.", "Debye temperature: 364 K, from a mean speed of 3.05 km/s, which is over the single crystal's directions and weights the slowest waves most.", "Cahill's model gives 0.85 W/(m K) at 300 K for the conductivity that its lattice would have as a glass, which is roughly the least that it could have.", "Slack's formula gives 3.4 W/(m K) at 300 K, for 12 atoms in the primitive cell and a Grüneisen parameter of 1.69, which is only guessed from Poisson's ratio, 0.29. No scattering of phonons was calculated."]}, "run_times": {"this_calculation": ["The learned potential PET-OMat, finite-difference Hessian to precondition DFT's relaxation, 5 runs (12 atoms): 9 to 12 s each on 4 vCPUs (AMD EPYC), summing to 49 s.", "VASP, vdW-DF2 relaxation in a fixed cell for the elastic constants, 5 runs (12 atoms, 128 k-points): from 3.2 min (2 steps) to 13 min (5 steps) on 16 vCPUs, summing to 40 min.", "Together these used 11 vCPU-hours."]}}